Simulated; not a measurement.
{"formula": "Mn2PaO6", "space_group": "I4/mmm", "property": "magnetic ground state among collinear orders", "method": {"name": "r²SCAN+U (U = 1.7 eV on Mn)", "program": "dft", "known_error": "On oxides and halides with a U in our tests, it told rightly whether a magnet has a net moment or is an antiferromagnet in 158 of 184, missed measured ordered moments by 0.3 μB on average, and gave an order to 10 of 11 that really have none."}, "notes": ["The moments are spins alone, and a site's is that within a sphere whose radius is about 0.4 of its atom's shortest bond.", "The values with spin–orbit coupling rest on a further run, with no atom moved and the spins started along c. All the others leave it out.", "Few compounds of Pa have been made, so a missing competing phase is likelier than usual."], "caution": "Some of these results are doubtful; see the notes after them.", "structure": {"cell": {"a": 3.974, "c": 12.202}, "sites": [["Mn", "4d", 0, 0.5, 0.25], ["Pa", "2a", 0, 0, 0], ["O", "4e", 0, 0, 0.2418], ["O", "8g", 0, 0.5, 0.0983]], "relaxed_in": "r²SCAN+U (U = 1.7 eV on Mn)", "starting_structure": "a calculated one from the Alexandria database"}, "values": {"magnetic_order": "antiferromagnetic", "kind_of_order_is_decided_in_this_method": true, "net_moment_μB_per_formula_unit": 0.0, "site_moments_μB": {"Mn": [2.96, -2.96]}, "with_spin_orbit": {"sizes_of_spin_moments_μB": {"Mn": 2.98}}, "without_it_on_the_same_k_points": {"sizes_of_spin_moments_μB": {"Mn": 2.99}}, "list_of_orders": [{"order": "the ground state's order (spins opposed in all of the Mn–Mn pairs at 2.82 Å, none at 3.99 Å and all at 6.10 Å)", "energy_meV_per_magnetic_atom": -58}, {"order": "spins opposed in all of the Mn–Mn pairs at 2.82 Å, none at 3.99 Å and none at 6.10 Å", "energy_meV_per_magnetic_atom": -56}, {"order": "spins opposed in none of the Mn–Mn pairs at 2.82 Å, none at 3.99 Å and all at 6.10 Å", "energy_meV_per_magnetic_atom": -2.5}, {"order": "parallel spins", "energy_meV_per_magnetic_atom": 0}, {"order": "spins opposed in half of the Mn–Mn pairs at 2.82 Å, all at 3.99 Å and all at 6.10 Å", "energy_meV_per_magnetic_atom": 222}]}, "ground_state": {"method": "r²SCAN+U", "program": "dft", "energy_above_hull_meV_per_atom": 107}, "notes_on_the_results": {"notes": ["By their coarse meshes of k-points, the list's energies can be several meV off.", "Spins are opposed in all of the Mn–Mn pairs at 2.81 Å and in none at 3.97 Å. The spins form alternating (101) layers, 1.9 Å apart. The pairs that O bridges at over 140° are Mn–O–Mn at 3.97 Å (174°), all parallel.", "This is the lowest state found from eight collinear starts. The list's distances and energies, per Mn, are from rougher runs with fewer k-points, on the structure relaxed from parallel spins. With the two compared states relaxed and with the full k-points, this state lies 59 meV per Mn below parallel spins. The list leaves out further states, from +71 up.", "The Mn ions lie on a symmetry axis and, by a rough count from the net moment, may have their d level partly filled, and no run started from a Jahn–Teller distortion that alternates from ion to ion. So r²SCAN+U could have missed a gap that needs such a distortion, or an order of the orbitals or charges.", "The electrons with a U may settle in several states, and this is the lowest that a search found in this cell.", "The crystal comes out as a metal with its U, which suits insulators: a U favours moments, and an order of charges or orbitals that would open a gap can be missed."]}}